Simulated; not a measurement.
{"formula": "Co3AsO8", "space_group": "C2/m", "property": "dielectric response", "method": {"name": "r²SCAN+U (U = 2.3 eV on Co) finite displacements for the vibrations and the Born charges, by forces and Berry phases, and HSE06 perturbation theory for the electronic permittivity, at 0 K, in its magnetic order", "program": "dft", "known_error": "In our tests of this method on magnetic insulators in which HSE06 gave a value, most of them with a U, the electronic permittivity was typically 5% from the measured one (12 crystals, whose mean errors reached 10%), and the static one typically 7% (15, many measured at room temperature, whose mean errors reached 21%)."}, "notes": ["Perturbation theory here doesn't take r²SCAN with spin, so the electronic permittivity is HSE06's, on the same structure.", "The indices and the reflectance, at normal incidence, hold well below the gap and above the vibrations, and the polarisability is by Clausius and Mossotti's relation. A single permittivity is a mean over directions, and the single index and the reflectance follow from the mean electronic permittivity. The principal indices are listed lowest first, and the birefringence is their spread.", "Tensors have x along a and y in the plane of a and b, and a Born tensor is that of the atom at its site's listed position, with a row for each direction of the field. An element's sites are numbered in the structure's order.", "The listed frequencies are harmonic, at Γ and transverse, with each degenerate set given once. Stability away from Γ wasn't calculated.", "The remaining notes are on the crystal's structure and ground state.", "In our tests on oxides, the gap in r²SCAN with a U missed measured ones by 0.5 eV on average, and was about as often too wide as too narrow.", "r²SCAN+U can choose the wrong magnetic order, or give one to a crystal that really has none.", "With a U, an order of the d orbitals can distort a crystal far more than it really does."], "values": {"static_permittivity": 11.4, "electronic_permittivity": 6.09, "ionic_permittivity": 5.35, "refractive_index": 2.47, "principal_refractive_indices": [2.204, 2.442, 2.729], "birefringence": 0.525, "reflectance_below_the_gap": 0.179, "electronic_polarisability_Å3_per_formula_unit": 18.6, "static_permittivity_tensor": [[10.6, 0, 1.3], [0, 13.4, 0], [1.3, 0, 10.3]], "electronic_permittivity_tensor": [[5.84, 0, 0.35], [0, 7.45, 0], [0.35, 0, 4.98]], "born_charges_e": [{"site": "Co1", "mean": 2.34, "tensor": [[4.73, 0, -1.58], [0, 1.27, 0], [-0.6, 0, 1.02]]}, {"site": "Co2", "mean": 3.18, "tensor": [[2.84, 1.79, 0.7], [1.98, 4.97, 0.63], [0.62, 0.41, 1.74]]}, {"site": "As", "mean": 4.62, "tensor": [[2.31, 0, 0.81], [0, 3.6, 0], [0.1, 0, 7.94]]}, {"site": "O1", "mean": -1.61, "tensor": [[-0.48, 0, -0.44], [0, -2.39, 0], [0.06, 0, -1.95]]}, {"site": "O2", "mean": -1.77, "tensor": [[-2.14, 0, 0.06], [0, -2.73, 0], [0.1, 0, -0.45]]}, {"site": "O3", "mean": -1.64, "tensor": [[-1.87, -0.75, 0.03], [-0.8, -1.14, -0.41], [-0.27, -0.06, -1.91]]}], "infrared_active_frequencies_cm-1": [187, 192, 211, 298, 305, 332, 361, 366, 454, 477, 485, 524, 551, 557, 562, 585, 590, 643, 653, 670, 687], "permittivity_that_each_adds": [0.11, 0.09, 0.05, 0.65, 0.35, 0.17, 0.05, 0.21, 1.07, 0.65, 0.62, 0.13, 0.0, 0.22, 0.74, 0.03, 0.05, 0.03, 0.02, 0.07, 0.04], "other_optical_frequencies_cm-1": [464, 470, 470, 475, 487, 489, 530, 537, 604, 604, 610, 662], "highest_polar_longitudinal_frequency_cm-1": 710}, "structure": {"cell": {"a": 9.64, "b": 5.616, "c": 5.621, "beta": 125.65}, "sites": [["Co", "2a", 0, 0, 0], ["Co", "4e", 0.25, 0.25, 0], ["As", "2c", 0, 0, 0.5], ["O", "4i", 0.2351, 0, 0.7544], ["O", "4i", 0.2412, 0, 0.2043], ["O", "8j", 0.012, 0.2224, 0.7547]], "relaxed_in": "r²SCAN+U (U = 2.3 eV on Co)", "starting_structure": "a calculated one, made by putting other elements into a structure from the Materials Project or the Crystallography Open Database and relaxing it with the learned potential PET-OMat"}, "ground_state": {"method": "r²SCAN+U", "program": "dft", "energy_above_hull_meV_per_atom": 139, "magnetic_order": "antiferromagnetic"}, "notes_on_the_results": {"notes": ["Of the 5.35 that the ions add to the mean permittivity, 1.07 comes from the vibration at 454 cm⁻¹ (kinetic energy 60% O, 27% Co and 13% As), 0.74 from that at 562 cm⁻¹ (77% O and 23% Co) and 0.65 from that at 298 cm⁻¹ (48% Co, 35% As and 17% O). The lowest vibration that adds 0.1 or more is at 187 cm⁻¹ (50% Co, 35% As and 15% O), and adds 0.11. The polar vibrations' mean frequency, weighted by what each adds and taken over inverse squares, is 385 cm⁻¹.", "The lowest optical vibration's kinetic energy is 50% Co, 35% As and 15% O, and the highest one's 92% O.", "The structure's symmetry forbids piezoelectricity.", "For comparison, the crystal was relaxed again and calculated wholly in PBEsol, with a U of 3.32 eV on Co. Its volume there is 0.1% larger. Its gap on the k-mesh is then 0.95 eV. That gives a mean electronic permittivity of 7.59 and a static one of 13.1, with the lowest vibration at 176 cm⁻¹. That relaxation, and any run in PBEsol with phonons or Berry phases, count in this record's times, but not in its values.", "The remaining notes are on the crystal's structure and ground state.", "The crystal's relaxation began in space group R-3m with 12 atoms in the primitive cell, and didn't keep that symmetry."]}, "run_times": {"this_property": ["r²SCAN+U finite-difference Γ-point phonons with their ground state (24 atoms, 75 k-points, spin-polarised): 40 min on 16 vCPUs (Intel Xeon).", "r²SCAN+U single point with Berry-phase polarisation, 22 runs (24 atoms, 100 k-points, spin-polarised): 27 s to 1.8 min each on 16 vCPUs, summing to 29 min.", "HSE06 single point, with its SCF unconverged (24 atoms, 24 k-points, spin-polarised): 2.2 min on 16 vCPUs (Intel Xeon).", "HSE06 single point (24 atoms, 24 k-points, spin-polarised): 27 min on 16 vCPUs (Intel Xeon).", "HSE06 DFPT permittivity and Born charges with their ground state (24 atoms, 24 k-points, further k-points of its own for the field's response, spin-polarised): 9.8 min on 32 vCPUs (Intel Xeon).", "PBEsol+U single point, 4 runs (24 atoms, spin-polarised): from 18 s (24 k-points, light settings) to 49 s (36 k-points) on 4 vCPUs (Intel Xeon), summing to 2.1 min.", "PBEsol+U single point, 2 runs (24 atoms, spin-polarised): 15 s (192 k-points) and 28 s (150 k-points) on 16 vCPUs.", "PBEsol+U search for the lowest filling of the orbitals, 2 runs (24 atoms, 12 k-points, spin-polarised, light settings): 20 s to 2.7 min each on 4 vCPUs (Intel Xeon).", "PBEsol+U relaxation (24 atoms, 72 k-points, spin-polarised, 7 steps): 15 s on 16 vCPUs (AMD EPYC).", "PBEsol+U single point with band energies, 3 runs (24 atoms, 150 k-points, spin-polarised): from 22 s (bands at 165 k-points) to 47 s (bands at 42 k-points) on 16 vCPUs, summing to 1.7 min.", "PBEsol+U DFPT Γ-point phonons, permittivity and Born charges with their ground state (24 atoms, 96 k-points, 384-point k-mesh for the field's response in a reduced basis, spin-polarised): 53 min on 32 vCPUs (AMD EPYC).", "Together these used 61 vCPU-hours."]}}